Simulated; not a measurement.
{"formula": "Mg4Ga", "space_group": "Imma", "property": "orbital make-up of the electronic states", "method": {"name": "r²SCAN, with Löwdin's projections of the states", "program": "our DFT code", "known_error": "In our tests on 61 crystals, our DFT code and VASP agreed within 0.05 eV on a centre and 1 point on a share nine times in ten, but another choice of orbitals often changes a share by 10 to 60% of itself, and typically moves a centre by 0.1 eV, or by 0.3 for an early metal's d and 0.7 for a metal's p."}, "notes": ["Our DFT code projects the states on free atoms' orbitals, made orthogonal by Löwdin's method, and our own script averages over energy, so counts and shares are approximate.", "A shell's centre is the mean energy of the middle 80% of its filled states, over all its element's atoms, and its marks are the means around their 10% and 90% points. Its count includes its share of the bonds, so a formally empty shell has one too.", "Energies are from the Fermi level, and states are counted down to −17 eV. A shell may have gaps between its marks, so its centre is a mean and needn't be a level. Weight in a distant band can pull a mark far out, and the centre too.", "Densities of states are of both spins, and are converged to about 5%, except beside narrow peaks and in dips. Those at the Fermi level are averaged over about 0.1 eV, so beside a steep edge they take in its tail."], "caution": "Some of these results are doubtful; see the notes after them.", "structure": {"cell": {"a": 4.665, "b": 5.919, "c": 15.053}, "sites": [["Mg", "4a", 0, 0, 0], ["Mg", "4e", 0, 0.25, 0.4006], ["Mg", "8h", 0, 0.0023, 0.8053], ["Ga", "4e", 0, 0.25, 0.6123]], "relaxed_in": "r²SCAN", "starting_structure": "a calculated one from the Alexandria database"}, "values": {"filled_shells": {"Ga 4s": {"electrons_per_atom": 1.7, "centre_eV": -6.15, "lower_mark_eV": -8.1, "upper_mark_eV": -2.2}, "Ga 4p": {"electrons_per_atom": 3.6, "centre_eV": -2.6, "lower_mark_eV": -5.0, "upper_mark_eV": -0.6}}, "states_at_the_fermi_level_per_eV_per_atom": 0.34, "mean_states_per_eV_per_atom_in_ranges_from_the_fermi_level": {"−1.5 to 0 eV": 0.34, "−0.3 to 0 eV": 0.35, "0 to 0.3 eV": 0.37, "0 to 1.5 eV": 0.4}, "shares_at_the_fermi_level_percent": {"Ga 4p": 29, "Ga 4s": 4, "the rest": 67}, "states_at_the_fermi_level_per_eV_per_atom_of_its_element": {"Ga 4s": 0.064, "Ga 4p": 0.5}}, "ground_state": {"method": "r²SCAN", "program": "our DFT code", "energy_above_hull_meV_per_atom": 109, "magnetic_order": "none"}, "notes_on_the_results": {"notes": ["Within 1.5 eV of the Fermi level the density of states, per eV and atom and averaged over about 0.1 eV, is highest (0.46) at +1.35 eV. Within 1.5 eV of the Fermi level it is lowest (0.31) at −1.00 eV.", "The rest of the states lies in shells that aren't named, such as most elements' outer s, or in no orbital, as between the atoms. At the Fermi level it is so large that the named shells are a poor description. Most metals' empty p shells aren't projected on, so their neighbours' counts and shares take in part of that weight."]}, "run_times": {"this_property": ["Our DFT code, r²SCAN single point with density of states (10 atoms, 8×8×8 k-mesh, 15×15×15 k-mesh for the density of states): 53 s on 16 vCPUs (Intel Xeon)."]}}